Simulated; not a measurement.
{"formula": "AgAlCr4S8", "space_group": "F-43m", "property": "electronic permittivity and Born charges", "method": {"name": "HSE06 perturbation theory, with the ions held, on the structure from r²SCAN, in its magnetic order and averaged over that order's domains", "program": "dft", "known_error": "In our tests of HSE06 on 15 magnetic insulators, beside four in which it gave no value or didn't finish, the electronic permittivity was typically 6% from the measured one, and no crystal's mean error was much over 10%, except in two compounds of Eu, whose values were 20 and 51% too high."}, "notes": ["The indices and the reflectance, at normal incidence, hold well below the gap and above the vibrations, and the polarisability is by Clausius and Mossotti's relation.", "Tensors have x along a and y in the plane of a and b, and a Born tensor is that of the atom at its site's listed position, with a row for each direction of the field. An element's sites are numbered in the structure's order.", "The structure's stability wasn't tested in HSE06.", "The remaining notes are on the crystal's structure and ground state.", "r²SCAN can choose the wrong magnetic order, or give one to a crystal that really has none."], "caution": "Some of these results are doubtful; see the notes after them.", "structure": {"cell": {"a": 10.09}, "sites": [["Ag", "4a", 0, 0, 0], ["Al", "4c", 0.25, 0.25, 0.25], ["Cr", "16e", 0.628, 0.628, 0.628], ["S", "16e", 0.3816, 0.3816, 0.3816], ["S", "16e", 0.8607, 0.8607, 0.8607]], "relaxed_in": "r²SCAN", "starting_structure": "a calculated one from the Materials Project"}, "values": {"electronic_permittivity": 7.55, "refractive_index": 2.75, "principal_refractive_indices": [2.748, 2.748, 2.748], "birefringence": 0.0, "reflectance_below_the_gap": 0.217, "electronic_polarisability_Å3_per_formula_unit": 42.0, "electronic_permittivity_tensor": [[7.55, 0, 0], [0, 7.55, 0], [0, 0, 7.55]], "born_charges_e": [{"site": "Ag", "mean": 0.8}, {"site": "Al", "mean": 3.01}, {"site": "Cr", "mean": 2.23, "tensor": [[2.23, 0.56, 0.56], [0.56, 2.23, 0.56], [0.56, 0.56, 2.23]]}, {"site": "S1", "mean": -1.98, "tensor": [[-1.98, -0.19, -0.19], [-0.19, -1.98, -0.19], [-0.19, -0.19, -1.98]]}, {"site": "S2", "mean": -1.2, "tensor": [[-1.2, 0.18, 0.18], [0.18, -1.2, 0.18], [0.18, 0.18, -1.2]]}]}, "ground_state": {"method": "r²SCAN", "program": "dft", "energy_above_hull_meV_per_atom": 0, "magnetic_order": "antiferromagnetic"}, "notes_on_the_results": {"notes": ["Those differ slightly, which adds to the error of any difference between the runs, and can by itself fail a check.", "The field's first k-mesh was too coarse, so HSE06's response is from a finer one.", "The remaining notes are on the crystal's structure and ground state.", "In its magnetic order, a distortion strains the crystal by up to 0.2%, which is averaged out in the structure that is given.", "Without a U, the gap in r²SCAN of a compound with moments on an open d shell can be several times too narrow."]}, "run_times": {"this_property": ["HSE06 single point (28 atoms, 8 k-points, spin-polarised): 53 s on 16 vCPUs (AMD EPYC).", "HSE06 DFPT permittivity and Born charges with their ground state (28 atoms, 8 k-points, spin-polarised): 31 min on 32 vCPUs (AMD EPYC).", "PBEsol+U single point (28 atoms, 36 k-points, spin-polarised): 41 s on 4 vCPUs (AMD EPYC).", "PBEsol+U single point (28 atoms, 72 k-points, spin-polarised): 58 s on 4 vCPUs (AMD EPYC).", "PBEsol+U single point with band energies, 2 runs (28 atoms, 72 k-points, spin-polarised): 23 s (bands at 6 k-points) and 38 s (bands at 29 k-points) on 16 vCPUs (AMD EPYC).", "PBEsol+U DFPT permittivity and Born charges with their ground state (28 atoms, 8 k-points, spin-polarised): 1.7 min on 16 vCPUs (AMD EPYC).", "PBEsol+U DFPT permittivity and Born charges with their ground state (28 atoms, 75 k-points, further k-points of its own for the field's response, spin-polarised): 2.7 min on 16 vCPUs (AMD EPYC).", "HSE06 DFPT permittivity and Born charges with their ground state (28 atoms, 32 k-points, further k-points of its own for the field's response, spin-polarised): 24 min on 32 vCPUs (AMD EPYC).", "Together these used 31 vCPU-hours."]}}